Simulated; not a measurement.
{"material": "amorphous Ta₂Ti₂O₉ on GaSb", "family": "amorphous insulators on silicon, germanium and other cubic channels", "design": {"channel": "GaSb", "host": "Ta", "guest": "Ti", "share": 0.5, "nitrogen": 0}, "what": "one periodic stack of amorphous Ta₂Ti₂O₉ and GaSb(001), with two interfaces", "formula": "Ga48Ta24Ti24O120Sb40", "method": "A stack is periodic, with two abrupt interfaces on GaSb(001), and has no native oxide, interlayer, hydrogen or fixed charge. Both of the channel's faces end in Ga. The insulator has just enough extra anions to take the electrons of the faces' cut bonds. The insulator was melted and quenched between the faces by the learned potential PET-MAD, with every mass set to 25 u, under restraints that keep the channel whole, its back bonds free of anions, the anions apart and the film unpolarised. Then r²SCAN relaxed it for up to about eight steps at one k-point, with the channel's inner planes held, and lined up the two sides by the potentials at their atoms. The insulator's edges are medians over 6 cells of the glass alone, which PET-MAD quenched and r²SCAN relaxed. They are from PBE0 with 1/ε∞ of exact exchange, in one snapshot of PET-MAD's zero-point and 300 K vibrations. The channel's edges are HSE06's at r²SCAN's lattice, with the valence edge raised as spin–orbit coupling raises r²SCAN's. The code is our DFT code, but for the channel's lattice and spin–orbit shift and the glass's ε∞, which are VASP's.", "check_against_measurements": {"summary": "This method failed its check, against internal photoemission from one group on 12 channels and photoemission from seven groups on silicon. Between channels, a change in the insulator's conduction edge over the channel's valence edge was 0.68 eV off (root mean square), where 0.5 was allowed and predicting no change gives 0.70. A change of insulator was 0.69 eV off for electrons, against 0.64, and 0.87 for holes, against 0.92. Without silica, both were about twice as far off as predicting no change. Against internal photoemission, the conduction edges of insulators other than silica lay 0.5 eV too low on silicon, on average, and 0.5 eV too high on germanium. Barriers for holes were 0.7 eV too high on average, and Al₂O₃'s and HfO₂'s on silicon 0.9 to 2.3 eV too high. Nine of the alloy channels weren't compared, SiGe among them. The channel's gap, which the barrier for electrons subtracts, is unchecked, as are the density, the permittivity and the bonds.", "properties": {}}, "caveats": ["The potential feels no long-range field, and it sets where the ions near the interface end up, and so the interface's dipole. Melting eight pairs again in r²SCAN moved their mean barriers by up to 0.7 eV, and the standard errors leave that out.", "A stack has a gap if r²SCAN gives it over 0.3 eV at its one k-point. The others are averaged in, and the mean is unsound if they are the majority.", "By our own rule, a cell is partly crystallised if its cations' strongest Bragg peak is over half a perfect crystal's. Glassy ones have 0.15 to 0.4 of it, and some lie between.", "The hybrid's gaps of these glasses can miss those of real films by about 2 eV either way. Silica's is 9.9 eV against a measured 8.9 (Afanas'ev and Stesmans, 2000)."], "this_stack": {"electron_barrier_ev": 1.324, "hole_barrier_ev": 3.31, "r2scan_gap_at_one_k_point_ev": 1.118}, "mean_of_all_stacks": {"electron_barrier_ev": 1.053, "hole_barrier_ev": 3.582, "percent_with_a_gap": 100.0}, "partly_crystallised": false, "strongest_bragg_peak_of_the_cations": 0.181, "mean_atom_of_the_channel_faces": {"bonds_to_insulator_anions": 2.0, "bonds_to_insulator_cations": 0.062, "bonds_along_the_face": 0.0, "share_with_under_four_bonds": 0.062}, "largest_force_left_ev_angstrom": 0.152, "quench_ps": 13.8, "structure_from_learned_potential": {"lattice_angstrom": [[12.272, 0.0, 0.0], [0.0, 12.272, 0.0], [0.0, 0.0, 34.319]], "sites_fractional": [["Ga", 0.0471, 0.0196, 0.4419], ["Ga", 0.22, 0.2409, 0.4416], ["Ga", 0.9633, 0.5649, 0.4624], ["Ga", 0.2612, 0.763, 0.4354], ["Ga", 0.4466, 0.9948, 0.4449], ["Ga", 0.7403, 0.2495, 0.4625], ["Ga", 0.5044, 0.5215, 0.4407], ["Ga", 0.7559, 0.7874, 0.4576], ["Sb", 0.1002, 0.3943, 0.4089], ["Sb", 0.3653, 0.1393, 0.3963], ["Sb", 0.12, 0.8707, 0.3925], ["Sb", 0.3749, 0.6254, 0.3937], ["Sb", 0.6264, 0.3684, 0.4071], ["Sb", 0.8751, 0.13, 0.4116], ["Sb", 0.6151, 0.8875, 0.4095], ["Sb", 0.8493, 0.6414, 0.4046], ["Ga", 0.9979, 0.2558, 0.3615], ["Ga", 0.251, 0.0011, 0.3544], ["Ga", 0.9884, 0.74, 0.3564], ["Ga", 0.238, 0.49, 0.3586], ["Ga", 0.5057, 0.2538, 0.3571], ["Ga", 0.7506, 0.0039, 0.3622], ["Ga", 0.5078, 0.7576, 0.3574], ["Ga", 0.7453, 0.4963, 0.3599], ["Sb", 0.125, 0.125, 0.3129], ["Sb", 0.375, 0.375, 0.3129], ["Sb", 0.125, 0.625, 0.3129], ["Sb", 0.375, 0.875, 0.3129], ["Sb", 0.625, 0.125, 0.3129], ["Sb", 0.875, 0.375, 0.3129], ["Sb", 0.625, 0.625, 0.3129], ["Sb", 0.875, 0.875, 0.3129], ["Ga", 0.0, 0.0, 0.2682], ["Ga", 0.25, 0.25, 0.2682], ["Ga", 0.0, 0.5, 0.2682], ["Ga", 0.25, 0.75, 0.2682], ["Ga", 0.5, 0.0, 0.2682], ["Ga", 0.75, 0.25, 0.2682], ["Ga", 0.5, 0.5, 0.2682], ["Ga", 0.75, 0.75, 0.2682], ["Sb", 0.125, 0.375, 0.2235], ["Sb", 0.375, 0.125, 0.2235], ["Sb", 0.125, 0.875, 0.2235], ["Sb", 0.375, 0.625, 0.2235], ["Sb", 0.625, 0.375, 0.2235], ["Sb", 0.875, 0.125, 0.2235], ["Sb", 0.625, 0.875, 0.2235], ["Sb", 0.875, 0.625, 0.2235], ["Ga", 0.0, 0.25, 0.1788], ["Ga", 0.25, 0.0, 0.1788], ["Ga", 0.0, 0.75, 0.1788], ["Ga", 0.25, 0.5, 0.1788], ["Ga", 0.5, 0.25, 0.1788], ["Ga", 0.75, 0.0, 0.1788], ["Ga", 0.5, 0.75, 0.1788], ["Ga", 0.75, 0.5, 0.1788], ["Sb", 0.125, 0.125, 0.1341], ["Sb", 0.375, 0.375, 0.1341], ["Sb", 0.125, 0.625, 0.1341], ["Sb", 0.375, 0.875, 0.1341], ["Sb", 0.625, 0.125, 0.1341], ["Sb", 0.875, 0.375, 0.1341], ["Sb", 0.625, 0.625, 0.1341], ["Sb", 0.875, 0.875, 0.1341], ["Ga", 0.0018, 0.9956, 0.0881], ["Ga", 0.2509, 0.2486, 0.0885], ["Ga", 0.0157, 0.4902, 0.0886], ["Ga", 0.2507, 0.7513, 0.0873], ["Ga", 0.5007, 0.9943, 0.088], ["Ga", 0.7548, 0.245, 0.0931], ["Ga", 0.4963, 0.5038, 0.0893], ["Ga", 0.7527, 0.7495, 0.089], ["Sb", 0.1412, 0.3723, 0.0394], ["Sb", 0.3639, 0.112, 0.0441], ["Sb", 0.1279, 0.8766, 0.0405], ["Sb", 0.3785, 0.6297, 0.0411], ["Sb", 0.6261, 0.3663, 0.0526], ["Sb", 0.8741, 0.1266, 0.0466], ["Sb", 0.6286, 0.8725, 0.0421], ["Sb", 0.8939, 0.6288, 0.0505], ["Ga", 0.0005, 0.2414, 0.0001], ["Ga", 0.2036, 0.0342, 0.993], ["Ga", 0.0172, 0.7317, 0.998], ["Ga", 0.3121, 0.4729, 0.9929], ["Ga", 0.5292, 0.2129, 0.012], ["Ga", 0.7349, 0.0227, 0.0013], ["Ga", 0.4899, 0.7686, 0.9951], ["Ga", 0.7766, 0.4781, 0.0177], ["O", 0.2393, 0.9362, 0.536], ["O", 0.8368, 0.688, 0.8209], ["Ti", 0.5373, 0.6293, 0.7284], ["Ta", 0.5884, 0.6461, 0.5101], ["O", 0.2529, 0.6766, 0.4799], ["O", 0.1676, 0.1051, 0.4608], ["O", 0.1477, 0.6024, 0.8834], ["O", 0.5863, 0.0375, 0.5456], ["O", 0.5528, 0.7115, 0.9497], ["O", 0.1709, 0.081, 0.6983], ["Ti", 0.7034, 0.0143, 0.6989], ["O", 0.9786, 0.9121, 0.6513], ["Ta", 0.7029, 0.631, 0.9441], ["O", 0.1339, 0.0797, 0.8697], ["Ti", 0.3007, 0.3417, 0.5328], ["O", 0.4268, 0.2583, 0.5385], ["Ta", 0.4099, 0.4412, 0.6555], ["Ta", 0.0774, 0.5989, 0.7374], ["O", 0.0341, 0.3638, 0.5384], ["O", 0.6165, 0.5487, 0.5502], ["O", 0.6969, 0.7506, 0.506], ["O", 0.4725, 0.7186, 0.7645], ["O", 0.6188, 0.9689, 0.7391], ["O", 0.4937, 0.2508, 0.9616], ["O", 0.7163, 0.9176, 0.6601], ["O", 0.3244, 0.8925, 0.4545], ["O", 0.5203, 0.516, 0.767], ["O", 0.9244, 0.462, 0.8298], ["Ti", 0.486, 0.1505, 0.653], ["O", 0.0918, 0.1281, 0.9777], ["O", 0.1523, 0.4917, 0.7671], ["Ta", 0.6067, 0.3976, 0.7757], ["O", 0.5272, 0.1011, 0.802], ["O", 0.2129, 0.2854, 0.5683], ["O", 0.9286, 0.5789, 0.749], ["O", 0.768, 0.7669, 0.9381], ["Ti", 0.8599, 0.3893, 0.9371], ["Ta", 0.8852, 0.3924, 0.5396], ["O", 0.4098, 0.1101, 0.9139], ["O", 0.5041, 0.3009, 0.6644], ["O", 0.8512, 0.8022, 0.6022], ["O", 0.8153, 0.5377, 0.9299], ["O", 0.125, 0.2798, 0.7178], ["O", 0.8828, 0.7576, 0.6998], ["Ti", 0.9988, 0.8186, 0.499], ["O", 0.0603, 0.6827, 0.6237], ["O", 0.7333, 0.4824, 0.7884], ["Ti", 0.459, 0.753, 0.8151], ["O", 0.267, 0.2845, 0.7834], ["O", 0.6894, 0.3744, 0.9575], ["O", 0.359, 0.595, 0.9006], ["O", 0.4802, 0.5235, 0.6917], ["O", 0.8192, 0.2939, 0.5061], ["O", 0.6708, 0.3485, 0.7275], ["O", 0.1796, 0.9687, 0.7851], ["O", 0.4496, 0.5433, 0.4918], ["Ti", 0.266, 0.7008, 0.8794], ["O", 0.3461, 0.1916, 0.8408], ["O", 0.2968, 0.9689, 0.8755], ["O", 0.5906, 0.5374, 0.914], ["Ta", 0.5651, 0.1317, 0.9278], ["O", 0.7859, 0.4578, 0.5796], ["Ti", 0.8325, 0.4063, 0.6331], ["Ta", 0.1122, 0.5301, 0.9293], ["O", 0.733, 0.9909, 0.8199], ["O", 0.0662, 0.9031, 0.7305], ["O", 0.9856, 0.2288, 0.8762], ["Ta", 0.0057, 0.8167, 0.6073], ["O", 0.2676, 0.3127, 0.4844], ["O", 0.0275, 0.2884, 0.799], ["O", 0.1937, 0.8049, 0.9094], ["O", 0.796, 0.3394, 0.8876], ["Ta", 0.2799, 0.1285, 0.883], ["O", 0.48, 0.4496, 0.6062], ["Ta", 0.0671, 0.8604, 0.7881], ["Ta", 0.0493, 0.1528, 0.9171], ["O", 0.4626, 0.7236, 0.5265], ["O", 0.6278, 0.118, 0.9818], ["O", 0.0853, 0.6211, 0.9708], ["O", 0.3393, 0.8063, 0.6332], ["O", 0.2934, 0.3492, 0.6731], ["O", 0.2938, 0.5517, 0.6469], ["Ti", 0.7973, 0.6367, 0.6899], ["O", 0.6212, 0.6059, 0.4579], ["O", 0.8938, 0.5098, 0.5054], ["Ti", 0.0843, 0.3367, 0.5908], ["O", 0.3151, 0.7244, 0.831], ["O", 0.4051, 0.7955, 0.8998], ["O", 0.5377, 0.6781, 0.853], ["Ta", 0.3343, 0.6265, 0.5205], ["O", 0.8652, 0.5209, 0.6647], ["O", 0.9279, 0.3319, 0.5974], ["O", 0.3916, 0.8704, 0.9759], ["Ti", 0.7197, 0.8074, 0.625], ["O", 0.6375, 0.3025, 0.564], ["O", 0.2312, 0.4555, 0.9483], ["O", 0.0811, 0.4919, 0.6929], ["Ti", 0.4876, 0.6599, 0.9013], ["Ti", 0.9403, 0.8967, 0.7012], ["O", 0.3892, 0.0593, 0.4903], ["Ta", 0.3891, 0.9311, 0.9256], ["Ta", 0.1386, 0.3368, 0.767], ["Ta", 0.606, 0.9604, 0.7948], ["O", 0.6635, 0.8109, 0.8], ["O", 0.1104, 0.2348, 0.6332], ["O", 0.9449, 0.2412, 0.9483], ["O", 0.4773, 0.8981, 0.819], ["Ta", 0.8724, 0.886, 0.9261], ["O", 0.8011, 0.2396, 0.8227], ["O", 0.6842, 0.6247, 0.7248], ["O", 0.9995, 0.4342, 0.9202], ["O", 0.692, 0.5922, 0.9951], ["O", 0.6339, 0.1451, 0.6817], ["O", 0.8089, 0.2893, 0.6653], ["O", 0.3398, 0.1477, 0.6553], ["O", 0.5561, 0.2882, 0.8971], ["Ta", 0.5537, 0.393, 0.9385], ["O", 0.6185, 0.1995, 0.4893], ["O", 0.1479, 0.8931, 0.6071], ["O", 0.916, 0.8792, 0.7885], ["O", 0.1437, 0.6809, 0.6968], ["O", 0.0068, 0.9926, 0.9151], ["O", 0.1065, 0.4661, 0.6135], ["O", 0.7121, 0.6783, 0.6496], ["O", 0.0933, 0.9253, 0.482], ["O", 0.0095, 0.8233, 0.5525], ["Ti", 0.2277, 0.9946, 0.7351], ["O", 0.6048, 0.3349, 0.8261], ["Ta", 0.2056, 0.2172, 0.6731], ["Ta", 0.2749, 0.8567, 0.5819], ["O", 0.0311, 0.6863, 0.4807], ["Ta", 0.4188, 0.8582, 0.6742], ["O", 0.2701, 0.7145, 0.5622], ["O", 0.0845, 0.8619, 0.8442], ["Ti", 0.9189, 0.3128, 0.8385], ["O", 0.3198, 0.8923, 0.7134], ["O", 0.483, 0.2921, 0.7627], ["O", 0.6058, 0.849, 0.5947], ["O", 0.3402, 0.0915, 0.7508], ["O", 0.9718, 0.8101, 0.9562], ["O", 0.878, 0.3979, 0.9905], ["O", 0.4519, 0.4517, 0.9747], ["O", 0.674, 0.4153, 0.6386], ["O", 0.2475, 0.0044, 0.9428], ["O", 0.7969, 0.9886, 0.9545], ["Ti", 0.8543, 0.558, 0.7985], ["Ti", 0.1388, 0.9261, 0.8867], ["O", 0.3994, 0.9513, 0.582], ["O", 0.8429, 0.0072, 0.7145], ["O", 0.5402, 0.9747, 0.9281], ["O", 0.4975, 0.9814, 0.6544], ["Ta", 0.4053, 0.1844, 0.7871], ["Ta", 0.5598, 0.1897, 0.539], ["Ti", 0.6248, 0.4362, 0.5867], ["Ti", 0.2568, 0.9946, 0.4888], ["Ti", 0.5355, 0.9799, 0.5917], ["Ta", 0.1437, 0.5728, 0.6525], ["O", 0.8421, 0.8656, 0.8731], ["O", 0.5065, 0.747, 0.6897], ["O", 0.2897, 0.4925, 0.5408], ["O", 0.1915, 0.2229, 0.9149], ["Ti", 0.6946, 0.2609, 0.8605], ["O", 0.6757, 0.1302, 0.8908], ["O", 0.5303, 0.1407, 0.6036], ["O", 0.1, 0.7153, 0.7753], ["Ti", 0.7996, 0.8382, 0.8214], ["Ti", 0.6663, 0.2995, 0.6791], ["O", 0.8759, 0.8617, 0.4751]]}, "structure_after_r2scan": {"lattice_angstrom": [[12.272, 0.0, 0.0], [0.0, 12.272, 0.0], [0.0, 0.0, 34.319]], "sites_fractional": [["Ga", 0.0464, 0.0198, 0.4405], ["Ga", 0.2186, 0.2404, 0.4407], ["Ga", 0.962, 0.5653, 0.4613], ["Ga", 0.258, 0.7633, 0.4345], ["Ga", 0.4437, 0.9961, 0.444], ["Ga", 0.7429, 0.2492, 0.4628], ["Ga", 0.5053, 0.5212, 0.4395], ["Ga", 0.7531, 0.7892, 0.4571], ["Sb", 0.0973, 0.3958, 0.4097], ["Sb", 0.3644, 0.1404, 0.3958], ["Sb", 0.1179, 0.8712, 0.3918], ["Sb", 0.3737, 0.6259, 0.3938], ["Sb", 0.6269, 0.367, 0.4079], ["Sb", 0.8745, 0.1303, 0.4125], ["Sb", 0.6126, 0.8888, 0.41], ["Sb", 0.8454, 0.6432, 0.4043], ["Ga", 0.9962, 0.2565, 0.3617], ["Ga", 0.2511, 0.001, 0.3541], ["Ga", 0.9865, 0.7384, 0.3561], ["Ga", 0.237, 0.4895, 0.3587], ["Ga", 0.5064, 0.2542, 0.3568], ["Ga", 0.7498, 0.0043, 0.3623], ["Ga", 0.5078, 0.7575, 0.3575], ["Ga", 0.7442, 0.4951, 0.3598], ["Sb", 0.125, 0.125, 0.3129], ["Sb", 0.375, 0.375, 0.3129], ["Sb", 0.125, 0.625, 0.3129], ["Sb", 0.375, 0.875, 0.3129], ["Sb", 0.625, 0.125, 0.3129], ["Sb", 0.875, 0.375, 0.3129], ["Sb", 0.625, 0.625, 0.3129], ["Sb", 0.875, 0.875, 0.3129], ["Ga", 0.0, 0.0, 0.2682], ["Ga", 0.25, 0.25, 0.2682], ["Ga", 0.0, 0.5, 0.2682], ["Ga", 0.25, 0.75, 0.2682], ["Ga", 0.5, 0.0, 0.2682], ["Ga", 0.75, 0.25, 0.2682], ["Ga", 0.5, 0.5, 0.2682], ["Ga", 0.75, 0.75, 0.2682], ["Sb", 0.125, 0.375, 0.2235], ["Sb", 0.375, 0.125, 0.2235], ["Sb", 0.125, 0.875, 0.2235], ["Sb", 0.375, 0.625, 0.2235], ["Sb", 0.625, 0.375, 0.2235], ["Sb", 0.875, 0.125, 0.2235], ["Sb", 0.625, 0.875, 0.2235], ["Sb", 0.875, 0.625, 0.2235], ["Ga", 0.0, 0.25, 0.1788], ["Ga", 0.25, 0.0, 0.1788], ["Ga", 0.0, 0.75, 0.1788], ["Ga", 0.25, 0.5, 0.1788], ["Ga", 0.5, 0.25, 0.1788], ["Ga", 0.75, 0.0, 0.1788], ["Ga", 0.5, 0.75, 0.1788], ["Ga", 0.75, 0.5, 0.1788], ["Sb", 0.125, 0.125, 0.1341], ["Sb", 0.375, 0.375, 0.1341], ["Sb", 0.125, 0.625, 0.1341], ["Sb", 0.375, 0.875, 0.1341], ["Sb", 0.625, 0.125, 0.1341], ["Sb", 0.875, 0.375, 0.1341], ["Sb", 0.625, 0.625, 0.1341], ["Sb", 0.875, 0.875, 0.1341], ["Ga", 0.0022, 0.9952, 0.0882], ["Ga", 0.2511, 0.248, 0.0881], ["Ga", 0.016, 0.4915, 0.0887], ["Ga", 0.2508, 0.7515, 0.0869], ["Ga", 0.4994, 0.9944, 0.0878], ["Ga", 0.7541, 0.2455, 0.093], ["Ga", 0.495, 0.5054, 0.0893], ["Ga", 0.7518, 0.7501, 0.0892], ["Sb", 0.1405, 0.3724, 0.0386], ["Sb", 0.3638, 0.1122, 0.0425], ["Sb", 0.1276, 0.8776, 0.0396], ["Sb", 0.3783, 0.63, 0.0399], ["Sb", 0.6252, 0.3674, 0.0523], ["Sb", 0.8746, 0.1273, 0.0464], ["Sb", 0.6279, 0.8729, 0.0413], ["Sb", 0.8926, 0.6293, 0.0503], ["Ga", 0.9997, 0.2416, 0.9996], ["Ga", 0.2042, 0.035, 0.992], ["Ga", 0.0152, 0.7329, 0.9982], ["Ga", 0.3082, 0.4703, 0.9935], ["Ga", 0.5285, 0.2153, 0.0116], ["Ga", 0.735, 0.0237, 0.0016], ["Ga", 0.4894, 0.7689, 0.9945], ["Ga", 0.7742, 0.48, 0.0178], ["O", 0.2376, 0.9272, 0.5348], ["O", 0.842, 0.6921, 0.8192], ["Ti", 0.5371, 0.6312, 0.7292], ["Ta", 0.5869, 0.6463, 0.5091], ["O", 0.2516, 0.6763, 0.4793], ["O", 0.1666, 0.1045, 0.4597], ["O", 0.1438, 0.6051, 0.884], ["O", 0.5904, 0.0384, 0.5459], ["O", 0.5496, 0.7115, 0.9483], ["O", 0.1631, 0.0809, 0.6963], ["Ti", 0.7077, 0.0184, 0.6983], ["O", 0.9786, 0.9152, 0.6505], ["Ta", 0.6993, 0.6305, 0.9434], ["O", 0.1328, 0.0783, 0.87], ["Ti", 0.2998, 0.3403, 0.5321], ["O", 0.4285, 0.2599, 0.5374], ["Ta", 0.4107, 0.4452, 0.6555], ["Ta", 0.0734, 0.6012, 0.736], ["O", 0.0352, 0.366, 0.5383], ["O", 0.6167, 0.5483, 0.5494], ["O", 0.6936, 0.7525, 0.5053], ["O", 0.4664, 0.7185, 0.7645], ["O", 0.6207, 0.9678, 0.737], ["O", 0.4928, 0.2499, 0.9607], ["O", 0.7204, 0.9227, 0.6594], ["O", 0.3224, 0.8933, 0.4532], ["O", 0.5204, 0.5167, 0.7676], ["O", 0.9242, 0.4654, 0.8294], ["Ti", 0.4869, 0.1514, 0.6531], ["O", 0.0917, 0.1289, 0.9764], ["O", 0.1491, 0.4969, 0.7665], ["Ta", 0.6069, 0.3982, 0.7756], ["O", 0.5213, 0.0951, 0.7976], ["O", 0.2125, 0.2827, 0.5679], ["O", 0.9239, 0.5792, 0.7468], ["O", 0.7645, 0.7669, 0.9364], ["Ti", 0.8581, 0.3915, 0.9372], ["Ta", 0.8859, 0.3959, 0.5396], ["O", 0.41, 0.1103, 0.9135], ["O", 0.5062, 0.3025, 0.6638], ["O", 0.8499, 0.8036, 0.6022], ["O", 0.8128, 0.5379, 0.9291], ["O", 0.1318, 0.2817, 0.7196], ["O", 0.8852, 0.7618, 0.7009], ["Ti", 0.997, 0.8196, 0.4981], ["O", 0.0571, 0.6826, 0.622], ["O", 0.7324, 0.4838, 0.7893], ["Ti", 0.4483, 0.7512, 0.8153], ["O", 0.2724, 0.2962, 0.7857], ["O", 0.6868, 0.3756, 0.9572], ["O", 0.3548, 0.5972, 0.9007], ["O", 0.4815, 0.525, 0.6924], ["O", 0.8216, 0.2963, 0.5064], ["O", 0.6738, 0.3518, 0.7275], ["O", 0.182, 0.9694, 0.7845], ["O", 0.4494, 0.5439, 0.4908], ["Ti", 0.2608, 0.7017, 0.8795], ["O", 0.3478, 0.1858, 0.8398], ["O", 0.2956, 0.9684, 0.8747], ["O", 0.5878, 0.5372, 0.9132], ["Ta", 0.5657, 0.131, 0.9276], ["O", 0.7863, 0.4613, 0.5803], ["Ti", 0.8334, 0.4103, 0.6336], ["Ta", 0.1096, 0.5303, 0.9299], ["O", 0.7316, 0.994, 0.8185], ["O", 0.0699, 0.9053, 0.7297], ["O", 0.9834, 0.228, 0.876], ["Ta", 0.0057, 0.8182, 0.6065], ["O", 0.2655, 0.3107, 0.4841], ["O", 0.0304, 0.293, 0.8], ["O", 0.1962, 0.808, 0.9106], ["O", 0.7963, 0.3407, 0.8865], ["Ta", 0.2802, 0.1277, 0.8828], ["O", 0.4811, 0.4536, 0.6066], ["Ta", 0.0699, 0.8617, 0.7882], ["Ta", 0.0487, 0.1525, 0.9172], ["O", 0.4606, 0.7235, 0.5253], ["O", 0.6288, 0.1196, 0.9812], ["O", 0.0817, 0.6204, 0.9713], ["O", 0.3422, 0.8083, 0.6333], ["O", 0.295, 0.3515, 0.6718], ["O", 0.2963, 0.5567, 0.6472], ["Ti", 0.8001, 0.6393, 0.6923], ["O", 0.6214, 0.6059, 0.457], ["O", 0.8946, 0.5128, 0.5055], ["Ti", 0.0862, 0.3386, 0.5903], ["O", 0.3039, 0.7278, 0.8302], ["O", 0.4064, 0.7966, 0.897], ["O", 0.5308, 0.6729, 0.8504], ["Ta", 0.3332, 0.6253, 0.5194], ["O", 0.8663, 0.525, 0.6654], ["O", 0.9295, 0.3368, 0.5979], ["O", 0.3887, 0.8676, 0.9741], ["Ti", 0.7203, 0.8086, 0.6257], ["O", 0.6383, 0.3041, 0.5656], ["O", 0.2288, 0.4555, 0.9481], ["O", 0.0844, 0.4932, 0.6916], ["Ti", 0.4847, 0.6602, 0.9], ["Ti", 0.9433, 0.9009, 0.7005], ["O", 0.386, 0.0576, 0.4904], ["Ta", 0.3885, 0.9304, 0.9246], ["Ta", 0.1418, 0.342, 0.7686], ["Ta", 0.6074, 0.957, 0.7929], ["O", 0.6723, 0.812, 0.7963], ["O", 0.1116, 0.2383, 0.6338], ["O", 0.943, 0.2414, 0.948], ["O", 0.4826, 0.893, 0.8192], ["Ta", 0.8692, 0.884, 0.926], ["O", 0.8016, 0.2426, 0.8221], ["O", 0.6849, 0.6275, 0.7264], ["O", 0.9974, 0.4341, 0.9195], ["O", 0.6902, 0.5936, 0.9943], ["O", 0.636, 0.1481, 0.6809], ["O", 0.8093, 0.292, 0.665], ["O", 0.3414, 0.149, 0.6579], ["O", 0.5572, 0.2881, 0.8968], ["Ta", 0.551, 0.393, 0.9382], ["O", 0.6224, 0.2011, 0.491], ["O", 0.1494, 0.8912, 0.6068], ["O", 0.9201, 0.887, 0.7879], ["O", 0.1374, 0.685, 0.6953], ["O", 0.0055, 0.9924, 0.9148], ["O", 0.1117, 0.4687, 0.6121], ["O", 0.7146, 0.6819, 0.6519], ["O", 0.0912, 0.9252, 0.4808], ["O", 0.0078, 0.8255, 0.552], ["Ti", 0.2228, 0.997, 0.7335], ["O", 0.6029, 0.3323, 0.8253], ["Ta", 0.2056, 0.2193, 0.6739], ["Ta", 0.276, 0.8536, 0.5812], ["O", 0.029, 0.6877, 0.4794], ["Ta", 0.4205, 0.8604, 0.6744], ["O", 0.271, 0.7108, 0.5628], ["O", 0.0872, 0.86, 0.844], ["Ti", 0.9184, 0.315, 0.8392], ["O", 0.3201, 0.8979, 0.7128], ["O", 0.4846, 0.2924, 0.7613], ["O", 0.6051, 0.8482, 0.5957], ["O", 0.3299, 0.1031, 0.7486], ["O", 0.9695, 0.8084, 0.9554], ["O", 0.8764, 0.4011, 0.9899], ["O", 0.4484, 0.4491, 0.9747], ["O", 0.6752, 0.4197, 0.6393], ["O", 0.2463, 0.0067, 0.9412], ["O", 0.7974, 0.9878, 0.9547], ["Ti", 0.8542, 0.56, 0.7979], ["Ti", 0.137, 0.9271, 0.8873], ["O", 0.4001, 0.9505, 0.5801], ["O", 0.8467, 0.0121, 0.7141], ["O", 0.5397, 0.9742, 0.9278], ["O", 0.4979, 0.9835, 0.6542], ["Ta", 0.403, 0.1868, 0.7857], ["Ta", 0.561, 0.1913, 0.54], ["Ti", 0.6261, 0.4396, 0.5867], ["Ti", 0.2548, 0.9927, 0.4882], ["Ti", 0.5356, 0.9795, 0.5908], ["Ta", 0.145, 0.5763, 0.6514], ["O", 0.8429, 0.8681, 0.872], ["O", 0.5074, 0.7488, 0.6904], ["O", 0.2886, 0.4904, 0.5396], ["O", 0.1904, 0.2234, 0.9139], ["Ti", 0.6948, 0.2606, 0.8605], ["O", 0.6761, 0.13, 0.89], ["O", 0.5256, 0.1414, 0.6029], ["O", 0.0967, 0.7165, 0.7743], ["Ti", 0.8043, 0.8428, 0.8203], ["Ti", 0.6666, 0.3033, 0.6789], ["O", 0.8738, 0.8621, 0.4749]]}, "definitions": "The barrier for holes is the channel's valence edge less the insulator's, and that for electrons is the insulator's conduction edge less the channel's. By our own rule, the glass's valence edge passes over one filled level for every 20 anions, which in oxides usually puts it 0.2 to 0.7 eV under the highest, and with nitrogen can put it further. Its conduction edge passes over up to as many empty levels that are spread over fewer than ten atoms.", "run_times": ["r²SCAN and HSE06 on the channel's crystal in our DFT code (8 atoms): 64 s on 16 vCPUs (AMD EPYC).", "melt, quench and vibrations of the glass with PET-MAD, 6 runs (104 atoms): 1,567 to 2,513 s each on 4 vCPUs (AMD EPYC).", "r²SCAN relaxation of the glass in our DFT code, 6 runs (104 atoms): 155 to 322 s each on 16 vCPUs (AMD EPYC, Intel Xeon).", "levels of the glass in our DFT code, once with HSE06 and twice with dielectric-dependent PBE0, 6 runs (104 atoms): 269 to 443 s each on 16 vCPUs (AMD EPYC, Intel Xeon).", "melt and quench of the insulator on the channel with PET-MAD, 10 runs (256 atoms): 718 to 1,366 s each on 16 vCPUs (AMD EPYC, Intel Xeon).", "r²SCAN relaxation of the stack in our DFT code, 10 runs (256 atoms): 258 to 1,908 s each on 16 vCPUs (AMD EPYC, Intel Xeon)."]}